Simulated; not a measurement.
{"material": "amorphous SiO₂/largely crystalline HfO₂ with an oxide layer of 50% Dy and 50% Sn", "family": "dipole layers between amorphous silica and largely crystalline hafnia", "design": {"dopant": "Sn", "codopant": "Dy", "share": 50}, "added_cations_1e14_per_cm2": {"Dy": 3.63, "Sn": 3.63}, "method": "Learned potentials made this structure. NEP89 quenched the two films, and PET-MAD relaxed them, and then, with every mass set to 25 u, melted the middle of the stack at 5000 K, held it at 3200 K for 4.5 ps, cooled it to 1400 K in 9 ps and then to 100 K, and relaxed it. r²SCAN in our DFT code at 500 eV (PAW, Γ point, dipole correction) then relaxed it for up to 12 steps, towards 0.12 eV/Å. Atoms tagged 0 stayed where the potentials put them, and those tagged 2 moved as one body. The undoped stacks' and crystalline oxides' values were calculated beforehand in our DFT code, with the same PAW files. A threshold shift is the vacuum step of a blank, which is the same stack with a layer of HfO₂, less this stack's. The learned potential is poor for open 4f shells, so it melted Y in place of Dy, and only the DFT relaxation tells the two apart. There Dy is trivalent, with its 4f electrons held in the core, so their levels are left out of the gap.", "check_against_measurements": {"summary": "This method missed its check against measured shifts twice. At first, against the stack with no layer, only three of La, Al, Y, Mg and Sc had the right sign, where four were asked. The blank was brought in after that, and Ti, Ta, Sr and three lanthanides were tried, the last with Y standing in for them in the melt. Differences between layers were then 0.32 V off (root mean square), where 0.25 was allowed and predicting no change gives 0.44. Against the blank, ten of the 11 shifts were too negative, and two of the three measured as positive weren't reproduced. The most negative shift was about twice the largest reported for it, and for the four new elements with negative measured shifts, differences were no better than predicting none. So the check supports a large change's direction, and not its size. Most measured doses are unknown, and two values are inferred from abstracts. The other elements, and the gap, thickness and energy, are unchecked.", "properties": {"threshold shift": {"bar": "missed, with differences between layers 0.32 V off, where 0.25 was allowed and predicting no change gives 0.44, and two of three measured positive shifts not reproduced", "least_change_taken_as_resolved": "0.75 V"}}}, "limits": "There is no silicon channel, gate metal or fixed charge, and the layer was put at the interface by hand. The potentials have no explicit long-range electrostatics. PET-MAD's energies favour large dipoles more than r²SCAN's do, so it probably exaggerates differences between layers. The slab's free faces can set its gap. The melt's height is fixed by an assumed volume for each oxide, which the added thickness mostly repeats.", "caution": "Some of these results are doubtful; see the notes after them.", "zero_of_the_shifts": "The blank only adds HfO₂ to HfO₂, which should shift nothing, yet its vacuum step lies 0.26 ± 0.05 V from that of the stack with no layer, for an unknown cause. So the zero of these shifts is unsure by about that much, and those from the blank were mostly more negative than the measured ones. This layer's mean shift is negative from the blank and positive from the stack with no layer, so the calculation doesn't show which way it moves a threshold.", "cells": 121, "threshold_shift_V": {"mean": -0.231, "standard_error": 0.069}, "added_thickness_angstrom": {"mean": 2.619, "standard_error": 0.024}, "slab_gap_r2SCAN_plus_HSE06_opening_eV": {"mean": 3.986, "standard_error": 0.065}, "energy_per_cation_from_crystalline_oxide_eV": {"mean": 0.3, "standard_error": 0.032}, "single_cells_shifts_V": [0.24, 1.18, -0.41, -0.93, 0.53, 0.29, -1.69, 0.15, -0.37, -0.15, -0.27, -0.44, -0.69, -1.3, 0.02, -0.71, -0.6, -1.34, 1.5, -0.59, -1.32, -0.51, 0.03, -0.39, 0.67, -1.31, 0.1, -0.53, 0.09, 0.18, -0.41, 0.33, 0.2, 0.03, -1.01, -1.14, -0.9, -1.58, 0.44, -0.05, 0.7, -0.62, -1.35, -0.42, -1.35, -1.52, 0.29, 0.44, -0.47, -1.11, 0.26, -0.84, -0.1, -0.0, -1.22, 0.8, -0.62, -0.47, -0.28, 1.35, 0.04, -0.33, -0.44, 0.61, -0.49, 0.81, -0.45, 0.25, 1.25, -0.05, 0.45, -0.4, 0.44, -0.63, -1.71, -1.42, -1.55, -0.02, -0.59, -1.28, 0.03, 0.27, 1.24, 0.46, -0.88, -0.74, -0.41, 0.02, 0.06, 0.84, -0.19, 0.17, -1.06, -0.37, -1.59, -1.57, 0.33, -0.43, 0.13, 2.02, 0.41, -1.24, 0.52, 0.75, -0.06, -0.48, -0.12, -0.03, -0.95, -0.36, -0.03, -0.48, 0.31, 0.1, 0.03, -0.25, 1.64, 0.46, -1.17, -0.26, -0.38], "report": "Means over 121 cells, each ± its standard error. Learned potentials melted, quenched and relaxed them, and r²SCAN relaxed their middles further.\nLeft out: 6 because the gap was under 0.2 eV; 1 because an atom of the melt reached an outer face.\nThreshold shift from the blank: −0.23 ± 0.07 V. Single cells scatter by 0.76 V, with quartiles of −0.63, −0.26 and +0.25 V.\nThat is a dipole of −0.08 ± 0.03 D for each added cation, counted positive where the hafnia's side is positive.\nFrom the stack with no layer, the shift would be +0.03 ± 0.07 V. The check against measurements didn't settle which zero is better. The two zeros give opposite signs here.\nFormal ionic charges on the same atoms, with no electronic screening, would give −0.96 ± 0.35 V from the blank.\nIn 3 of the cells, HSE06 at fixed atoms moves the shift by +0.01 ± 0.02 V. That isn't included.\nMeasured with Dy alone, in other stacks: about −0.25 V from a 1 nm cap, of which an unknown share reached the interface (Van Elshocht et al., Journal of Vacuum Science and Technology B 27, 209, 2009).\nNo measured shift was compared for Sn.\nDy: effective coordination number 5.3, with Dy–O bonds of 2.26 Å. Of its oxygens, 41% also bind Si and 57% Hf. Its depths have a standard deviation of 1.9 Å.\nSn: effective coordination number 4.9, with Sn–O bonds of 2.02 Å. Of its oxygens, 38% also bind Si and 53% Hf. Its depths have a standard deviation of 1.9 Å.\nAgainst the stack with no layer, Si–O–Si bridges change by −2.6 ± 0.2 a cell, and oxygens on just one Si by +5.4 ± 0.4. Against the blank, whose HfO₂ itself opens about two bridges, they change by −0.6 ± 0.2 and +1.3 ± 0.4.\nCells with an O–O bond: 1.\nThickness added to the stack with no layer: +2.62 ± 0.02 Å. The melt was held 2.75 Å taller, by an assumed 37.8 Å³ for each added cation with its oxygen, so this thickness mostly repeats an input.\nGap of the whole slab: 3.99 ± 0.06 eV, against 5.10 in the blank. It is r²SCAN's mean of 2.88 eV, plus the 1.11 eV that HSE06 adds in 3 of the cells.\nIn r²SCAN the highest filled state lies 95% on O, with 27% in the two unmelted outer layers. In r²SCAN the lowest empty state lies 57% on O, 32% on Sn, 6% on Hf, with 3% in the two unmelted outer layers. A state's shares are as our DFT code divides it among the atoms, and another division would give other shares.\nEnergy to take in a cation from Dy₂O₃ (space group 206, relaxed in r²SCAN in VASP) and SnO₂ (space group 136, relaxed in r²SCAN in VASP): +0.30 ± 0.03 eV. It includes what the fast quench leaves in the glass.\nThe learned potential is poor for open 4f shells, so it melted Y in place of Dy, and only the DFT relaxation tells the two apart. There Dy is trivalent, with its 4f electrons held in the core, so their levels are left out of the gap.\nr²SCAN's root mean square force on the melted atoms was 0.21 eV/Å before it relaxed them. The largest force left in a cell has a median of 0.11 eV/Å, and is at most 5.47.", "notes_on_the_results": {"known_limit": "Where our DFT code holds a lanthanide's 4f shell in the core, it uses pslibrary's PAW files with an added f projector. That projector was set by agreement with VASP, so a repeat in VASP isn't wholly independent. "}, "run_times": ["melt and quench of 2 cells with the learned potential PET-MAD, 64 runs (166 atoms): 2,540 to 7,335 s each on 4 vCPUs (AMD EPYC, Intel Xeon).", "r²SCAN relaxation in our DFT code, 127 runs (166 atoms): 110 to 2,167 s each on 16 vCPUs (AMD EPYC, Intel Xeon).", "HSE06 single point in our DFT code, 3 runs (166 atoms): 571 to 743 s each on 16 vCPUs (AMD EPYC)."]}